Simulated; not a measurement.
{"formula": "Sc6InSn", "space_group": "P4/mmm", "property": "electric field gradients and quadrupole couplings", "method": {"name": "r²SCAN", "program": "dft", "known_error": "In our tests on 74 crystals, none a known magnet or with a U, 83 quadrupole couplings lay typically 10% from the measured ones, but small ones can be far off, and in four salts with nearly degenerate d orbitals Fe's Mössbauer splittings were mostly 1.6 to 3 times too large."}, "notes": ["The gradients are for atoms at rest. Vzz is the tensor's principal value of largest size. A coupling is the size of eQVzz/h, for the isotope's tabulated quadrupole moment Q (Stone, IAEA, INDC(NDS)-0833, 2021). A site's number counts its element's sites in the structure's order.", "Spin–orbit coupling is left out, which can move the gradients at and beside In and Sn. In our tests it moved some heavy elements' by next to nothing, and Bi's in Bi₂Se₃ by over half.", "The gradients are those of the magnetic state, whose order, uneven filling of the orbitals or slight distortion can give a site a gradient or an asymmetry that the structure's symmetry forbids. Where it makes a site's atoms differ, the largest is given. An NQR line leaves out the hyperfine field of that order, which would split it.", "The remaining notes are on the crystal's structure and ground state.", "r²SCAN can give a metal moments that are too large, or that the real one lacks, and can choose the wrong order."], "caution": "Some of these results are doubtful; see the notes after them.", "structure": {"cell": {"a": 4.521, "c": 9.035}, "sites": [["Sc", "1a", 0, 0, 0], ["Sc", "1b", 0, 0, 0.5], ["Sc", "4i", 0, 0.5, 0.2496], ["In", "1c", 0.5, 0.5, 0], ["Sn", "1d", 0.5, 0.5, 0.5]], "relaxed_in": "r²SCAN", "starting_structure": "a calculated one from the Alexandria database"}, "values": {"sites": {"Sc1": {"Vzz_1e21_V_per_m2": -1.69, "asymmetry": 0.0, "isotope": "45Sc", "quadrupole_coupling_size_MHz": 8.99, "highest_NQR_line_MHz": 1.93}, "Sc2": {"Vzz_1e21_V_per_m2": -3.31, "asymmetry": 0.0, "isotope": "45Sc", "quadrupole_coupling_size_MHz": 17.6, "highest_NQR_line_MHz": 3.77}, "Sc3": {"Vzz_1e21_V_per_m2": -2.43, "asymmetry": 0.01, "isotope": "45Sc", "quadrupole_coupling_size_MHz": 12.9, "highest_NQR_line_MHz": 2.77}, "In": {"Vzz_1e21_V_per_m2": -0.13, "asymmetry": 0.0, "Vzz_axis": "along c", "isotope": "115In", "quadrupole_coupling_size_MHz": 2.44, "highest_NQR_line_MHz": 0.406}, "Sn": {"Vzz_1e21_V_per_m2": -0.48, "asymmetry": 0.0}}}, "ground_state": {"method": "r²SCAN", "program": "dft", "energy_above_hull_meV_per_atom": 14, "magnetic_order": "ferromagnetic"}, "notes_on_the_results": {"notes": ["By Löwdin's projections, In's p orbital along the axis of Vzz holds 1.04 electrons, and the two across it 1.02 each on average. These counts move charge from anions to cations, so they compare only between sites with like neighbours, and to about 0.03 electron. In our tests an imbalance of under 0.2 electron followed the gradient poorly.", "At Sc1, Sc2, Sc3 and Sn, a coarser mesh of k-points may change the gradient by up to a quarter, or by 0.04 × 10²¹ V/m² where it is small."]}, "run_times": {"this_property": ["r²SCAN single point with electric field gradients, 2 runs (8 atoms, spin-polarised): 32 s (980 k-points) and 55 s (2,250 k-points) on 16 vCPUs (AMD EPYC).", "r²SCAN single point (8 atoms, 486 k-points, spin-polarised): 67 s on 4 vCPUs (AMD EPYC).", "Together these used 28 vCPU-minutes."]}}